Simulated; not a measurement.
{"formula": "BaNiB2O5", "space_group": "P1", "property": "band gap", "method": {"name": "HSE06, without phonons or spin–orbit coupling", "program": "dft", "known_error": "In our tests on 44 magnetic insulators of 3d metals, HSE06 missed the measured gap, mostly an edge of absorption, by 0.7 eV on average, and was usually too wide."}, "notes": ["Whether the gap is direct is judged in the zone of the magnetic cell, which is twice as large as the crystal's primitive cell and folds its bands.", "Excitations within a partly filled d shell can absorb light far below this gap.", "The remaining notes are on the crystal's structure and ground state.", "r²SCAN+U can choose the wrong magnetic order, or give one to a crystal that really has none.", "With a U, an order of the d orbitals can distort a crystal far more than it really does."], "values": {"band_gap_eV": 4.33, "gap_type": "indirect, but nearly direct", "least_direct_gap_eV": 4.36, "sizes_of_the_largest_moments_within_atomic_spheres_μB": {"Ni": 1.67}}, "structure": {"cell": {"a": 4.063, "b": 5.517, "c": 5.648, "alpha": 110.34, "beta": 95.99, "gamma": 93}, "sites": [["Ba", "1a", 0, 0, 0], ["Ni", "1a", 0.5416, 0.3987, 0.5876], ["B", "1a", 0.3749, 0.8679, 0.4817], ["B", "1a", 0.6103, 0.5191, 0.132], ["O", "1a", 0.2265, 0.0924, 0.5319], ["O", "1a", 0.4104, 0.7485, 0.6553], ["O", "1a", 0.498, 0.7671, 0.2434], ["O", "1a", 0.5579, 0.3284, 0.228], ["O", "1a", 0.7781, 0.4779, 0.9282]], "relaxed_in": "r²SCAN+U (U = 2.4 eV on Ni)", "starting_structure": "a calculated one from the Open Quantum Materials Database"}, "ground_state": {"method": "r²SCAN+U", "program": "dft", "energy_above_hull_meV_per_atom": 59, "band_gap_eV": 3.14, "magnetic_order": "antiferromagnetic"}, "notes_on_the_results": {"notes": ["The remaining notes are on the crystal's structure and ground state.", "The crystal's relaxation began in space group C2 with 9 atoms in the primitive cell, and didn't keep that symmetry."]}, "run_times": {"this_property": ["HSE06 single point with band energies (18 atoms, 3×3×3 k-mesh, bands at 7 k-points, spin-polarised): 47 s on 16 vCPUs (AMD EPYC)."]}}